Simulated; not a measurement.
{"formula": "CsPaO3", "space_group": "Pm-3m", "property": "effective masses", "method": {"name": "r²SCAN without spin–orbit coupling or phonons, as the bare bands' conductivity masses, averaged over each edge's carriers at 300 K", "program": "The DFT code and BoltzTraP2 26.3.1"}, "notes": ["The distance to the next band is the least at one k-point, among the states within 0.1 eV of the edge.", "Spin–orbit coupling splits a degenerate valence top, and in our tests on nine cubic crystals made the holes' density-of-states mass 1.8 times lighter.", "In reality an actinide's 5f bands are much changed by spin–orbit coupling and by correlation, which are left out, so the figures for any edge that is made of them are only a rough guide.", "The remaining notes are on the crystal's structure and ground state.", "Few compounds of Pa have been made, so a missing competing phase is likelier than usual.", "Where empty 5f levels set the gap, that in r²SCAN can be far narrower than a hybrid functional's, and we haven't tested it against measurement.", "With spin–orbit coupling a gap in r²SCAN is usually too narrow, so it needn't be nearer the real one than the gap without."], "caution": "Some of these results are doubtful; see the notes after them.", "structure": {"cell": {"a": 4.43}, "sites": [["Cs", "1a", 0, 0, 0], ["Pa", "1b", 0.5, 0.5, 0.5], ["O", "3c", 0, 0.5, 0.5]], "relaxed_in": "r²SCAN", "starting_structure": "a calculated one from the Materials Project"}, "values": {"electron_mass_mₑ": 21, "electron_density_of_states_mass_mₑ": 23, "effective_density_of_conduction_states_at_300_K_per_cm3": 2.8e+21, "conduction_bottom_at": "R", "distance_to_the_next_conduction_band_eV": 0.09, "hole_mass_mₑ": 0.89, "hole_density_of_states_mass_mₑ": 2.0, "effective_density_of_valence_states_at_300_K_per_cm3": 7.2e+19, "valence_top_at": "Γ", "distance_to_the_next_valence_band_eV": 0.0}, "ground_state": {"method": "r²SCAN", "program": "dft", "energy_above_hull_meV_per_atom": 5, "magnetic_order": "none"}, "notes_on_the_results": {"notes": ["Three bands meet at the valence top, to within 5 meV.", "The remaining notes are on the crystal's structure and ground state.", "The crystal lies 5 meV per atom above another structure of this formula, one from our own calculations in space group Fd-3m."], "on_the_method": {"known_error": "We have no test on bands as narrow as its electrons', whose masses depend strongly on the functional, and whose real carriers often hop as small polarons."}}, "run_times": {"this_property": ["r²SCAN single point with band energies, 6 runs (5 atoms, 5×5×5 k-mesh): from 4 s (bands at 26 k-points) to 10 s (bands at 320 k-points) on 4 vCPUs (Intel Xeon), summing to 42 s.", "BoltzTraP2, band interpolation and Boltzmann transport (5 atoms, 10 bands, 206 irreducible k-points): 22 s on 4 vCPUs (AMD EPYC).", "Together these used 4.3 vCPU-minutes."]}}